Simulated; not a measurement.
{"formula": "TaSbO4", "space_group": "Pnna", "property": "Mössbauer parameters", "of": {"nucleus": "121Sb"}, "method": {"name": "r²SCAN", "program": "dft", "known_error": "In our tests its isomer shifts missed 16 measured ones by 0.5 mm/s on average, and its quadrupole couplings missed 83 measured ones of various elements, three of them Sb's, by 10% in the median."}, "notes": ["The parameters are for atoms at rest. The coupling is eQVzz, for a tabulated quadrupole moment Q of −543 mb (Stone, IAEA, INDC(NDS)-0833, 2021).", "The isomer shift is against InSb, from the density at the nucleus by a straight line that is fitted to measured shifts. In our tests that line put InSb itself at +0.47 mm/s, and not at zero. How well it ranks similar crystals hasn't been tested.", "Spin–orbit coupling is left out, which can move the gradients at and beside Ta and Sb. In our tests it moved some heavy elements' by next to nothing, and Bi's in Bi₂Se₃ by over half.", "The remaining notes are on the crystal's structure and ground state.", "In a wide-gap oxide of Ti, V, Nb, Ta, Mo or W, the gap in r²SCAN is typically 0 to 15% below the measured edge of absorption, by our tests."], "values": {"sites": {"Sb": {"isomer_shift_mm_per_s": -5.6, "quadrupole_coupling_mm_per_s": 14.79, "Vzz_1e21_V_per_m2": -33.7, "asymmetry": 0.36, "Vzz_axis": "along c"}}}, "structure": {"cell": {"a": 5.56, "b": 11.886, "c": 4.97}, "sites": [["Ta", "4d", 0.1236, 0.25, 0.25], ["Sb", "4c", 0.25, 0, 0.6958], ["O", "8e", 0.0808, 0.0948, 0.4165], ["O", "8e", 0.1513, 0.6991, 0.5076]], "relaxed_in": "r²SCAN", "starting_structure": "a calculated one from the Materials Project"}, "ground_state": {"method": "r²SCAN", "program": "dft", "energy_above_hull_meV_per_atom": 0, "magnetic_order": "none"}, "notes_on_the_results": {"notes": ["By Löwdin's projections, Sb's valence shell holds 1.75 s and 1.77 p electrons, of which the p orbital along the axis of Vzz holds 0.78 electrons, and the two across it 0.49 each on average. These counts move charge from anions to cations, so they compare only between sites with like neighbours, and to about 0.03 electron. They can explain a change of tens of percent in a gradient, but no smaller one. In a few test crystals an s electron was worth about −19 mm/s of shift, and a p electron +1."]}, "run_times": {"this_property": ["r²SCAN single point with electric field gradients (24 atoms, 120 k-points): 23 s on 4 vCPUs (AMD EPYC).", "r²SCAN single point (24 atoms, 120 k-points): 19 s on 4 vCPUs (AMD EPYC).", "Together these used 2.8 vCPU-minutes."]}}